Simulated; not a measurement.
{"formula": "MnPt5Ge", "space_group": "P4/mmm", "property": "Bader charges", "method": {"name": "r²SCAN, with Bader's analysis of the density", "program": "our DFT code", "known_error": "In our tests on over 100 crystals, our DFT code's and VASP's mean charges of an element differed by 0.01 e in the median, and by about 0.3 e at most, in perchlorates, where our DFT code's match a calculation with all the electrons."}, "notes": ["A Bader charge is not an oxidation state: in a salt it's usually smaller, and in an alloy it also counts how the atoms share the space.", "Our own script averages the atoms' charges, and gives any maximum of the density on a bond between two like atoms of a non-metal or metalloid to those atoms.", "Electrons between the atoms, as in an electride, count as an atom's unless the density has a maximum there.", "The values leave out spin–orbit coupling.", "The remaining notes are on the crystal's structure and ground state.", "r²SCAN can give a metal moments that are too large, or that the real one lacks, and can choose the wrong order."], "structure": {"cell": {"a": 3.921, "c": 7.151}, "sites": [["Mn", "1a", 0, 0, 0], ["Pt", "1c", 0.5, 0.5, 0], ["Pt", "4i", 0, 0.5, 0.2776], ["Ge", "1d", 0.5, 0.5, 0.5]], "relaxed_in": "r²SCAN", "starting_structure": "a calculated one, made by putting other elements into a structure from the Materials Project or the Crystallography Open Database and relaxing it with the learned potential PET-OMat"}, "values": {"mean_charges_e": {"Mn": 1.15, "Pt": -0.39, "Ge": 0.8}, "mean_basin_volumes_Å3": {"Mn": 9.7, "Pt": 17.8, "Ge": 11.1}}, "ground_state": {"method": "r²SCAN", "program": "our DFT code", "energy_above_hull_meV_per_atom": 0, "magnetic_order": "ferromagnetic"}, "run_times": {"this_property": ["Our DFT code, r²SCAN single point with Bader charges (7 atoms, 810 k-points, spin-polarised): 59 s on 4 vCPUs (AMD EPYC)."]}}